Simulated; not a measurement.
{"material": "amorphous C₈₀H₂₀ at 2.796 g/cm³", "family": "covalent amorphous films", "design": {"base": "C", "second": "H", "second_percent": 20, "third": null, "third_percent": 0, "fourth": null, "fourth_percent": 0, "packing": 92}, "nominal_atomic_percent": {"C": 80.0, "H": 20.0}, "method": "One cell of this glass, which learned potentials quenched from the melt and DFT then relaxed. One cell's values scatter about the glass's. Springs hindered gas molecules from forming while it was hot, and where there is Si they also hinder any O from bonding to C or H. The density is an input. So fast a quench leaves far more dangling bonds than a real film has, and the composition may really crystallise or unmix. VASP then calculated the cells in r²SCAN+rVV10 at one k-point, without spin. A cell counts as relaxed if no force is over 0.15 eV/Å. A learned potential proposes how the ions follow a strain or a field, and directions in which it slides are pinned. That can leave one cell's modulus a fifth too high. The moduli are Voigt's averages, an upper bound. Neighbours are counted within 0.4 Å of the sum of their covalent radii but not across four-membered rings, and their means are over the atoms other than hydrogen. The mean bond length averages each kind of bond's median, and leaves out bonds to hydrogen. The formation energy is from the elements' crystals and molecules, whose runs had their own cutoff and k-meshes, with no correction. The electrons' responses are plain r²SCAN's. The spectrum is of independent electrons on a finer mesh, with the empty bands raised by HSE06's shift. The index is at 633 nm, from ε∞ in a finite field, with that spectrum's dispersion. A defect's absorption can pull a cell's index below √ε∞.", "check_against_measurements": {"summary": "Against measurements on deposited films, at their measured densities, this method's mean error, and its root-mean-square error in a change, were: Young's modulus 15% high and 31% (9 cases, and 4 with no value); index 31% high and 76% (10 cases, and 7 with no value); dielectric constant κ 4% low and 23% (13 cases, and 1 with no value). Over amorphous materials of all sorts, they were 1% high and 2% for 50 bond lengths, and 1% high and 13% for 53 coordination numbers. The index did no better than predicting no change. No formation energy or thermal conductivity was compared.", "properties": {"Young's modulus": {"bar": "missed, with an error in a change of 31%, against a bar of 22% and 143% for predicting no change", "least_change_taken_as_resolved": "37%"}, "dielectric constant κ": {"bar": "missed, with an error in a change of 23%, against a bar of 15% and 40% for predicting no change", "least_change_taken_as_resolved": "27%"}, "mean bond length": {"bar": "missed, with an error in a change of 2.7% among films, against a bar of 2% and 22% for predicting no change", "least_change_taken_as_resolved": "4%"}, "mean coordination number": {"bar": "missed, with an error in a change of 13% (15% among films), against a bar of 10% and 69% for predicting no change", "least_change_taken_as_resolved": "17%"}}, "failed": {"refractive index": "an error in a change of 76%, against a bar of 3.5% and 18% for predicting no change"}}, "atoms_in_the_cell": {"C": 95, "H": 24}, "density_g_per_cm3": 2.796, "youngs_modulus_gpa": 597.919, "mean_coordination": 3.705, "mean_bond_length_angstrom": 1.511, "formation_energy_ev_per_atom": 0.315, "pressure_gpa": 13.03, "bulk_modulus_gpa": 313.402, "shear_modulus_gpa": 252.921, "failures": [], "structure_from_the_learned_potential": {"cubic_cell_side_angstrom": 8.845, "positions_angstrom": {"C": [[3.274, 3.101, 8.05], [5.152, 6.649, 6.021], [4.301, 7.325, 8.598], [5.085, 3.837, 1.007], [6.302, 4.28, 1.693], [4.132, 7.324, 7.038], [0.257, 1.058, 4.802], [0.193, 3.352, 5.434], [7.655, 0.888, 4.379], [7.138, 8.722, 1.871], [2.648, 8.828, 5.757], [0.006, 5.757, 6.064], [4.116, 2.141, 7.677], [2.216, 4.687, 5.911], [8.405, 2.23, 0.829], [0.066, 6.875, 2.045], [3.377, 4.42, 3.883], [3.93, 6.542, 2.581], [0.589, 7.174, 5.713], [2.009, 7.768, 8.172], [0.082, 6.311, 8.488], [6.164, 7.827, 3.934], [2.601, 5.34, 7.21], [3.264, 5.294, 5.034], [1.998, 0.898, 1.797], [0.295, 3.023, 6.928], [4.635, 5.298, 5.625], [4.761, 8.776, 0.021], [4.342, 4.906, 0.287], [0.252, 1.267, 8.778], [5.141, 7.319, 4.653], [2.868, 7.108, 0.362], [8.689, 1.644, 7.32], [0.517, 5.172, 3.753], [8.641, 1.76, 2.281], [0.699, 0.44, 2.438], [2.477, 2.595, 0.301], [6.331, 0.051, 6.881], [8.796, 8.11, 6.668], [7.427, 8.252, 4.651], [6.17, 5.495, 2.553], [0.041, 3.599, 0.389], [1.865, 0.816, 6.66], [5.091, 6.267, 0.449], [3.572, 3.006, 4.326], [0.411, 7.706, 8.113], [2.663, 6.86, 7.031], [3.884, 7.323, 3.911], [3.443, 4.57, 7.996], [2.354, 0.415, 8.051], [1.764, 1.279, 0.296], [2.798, 3.088, 1.513], [5.544, 1.719, 5.338], [8.424, 4.012, 7.821], [5.356, 4.169, 5.538], [7.154, 8.757, 0.366], [2.783, 6.645, 4.626], [0.423, 4.212, 2.741], [6.148, 8.831, 8.302], [3.818, 0.697, 7.893], [7.525, 3.272, 5.049], [5.264, 0.507, 6.04], [5.329, 6.61, 1.945], [6.79, 4.227, 5.954], [6.879, 1.928, 5.051], [3.556, 8.78, 3.551], [7.318, 8.039, 6.211], [3.749, 4.194, 1.588], [7.362, 5.631, 5.688], [0.161, 4.602, 1.427], [0.016, 5.398, 7.516], [0.091, 5.933, 1.039], [6.946, 3.912, 7.44], [0.654, 2.761, 3.003], [4.68, 0.24, 1.519], [2.918, 7.409, 1.791], [0.423, 0.682, 6.344], [2.465, 0.483, 4.344], [2.459, 2.04, 4.066], [8.618, 8.681, 0.227], [0.765, 4.759, 5.241], [0.96, 0.078, 3.93], [0.884, 2.393, 4.481], [0.201, 6.504, 3.376], [2.124, 7.348, 5.756], [4.727, 2.92, 5.067], [5.894, 8.023, 2.384], [4.013, 8.799, 6.53], [6.62, 6.668, 6.45], [0.118, 7.62, 4.344], [8.691, 8.284, 1.723], [3.616, 5.047, 2.73], [2.114, 2.267, 2.547], [7.376, 1.179, 2.825], [3.279, 8.834, 2.087]], "H": [[4.987, 1.257, 1.741], [7.026, 4.491, 0.926], [2.604, 6.066, 0.328], [7.447, 3.683, 4.035], [1.332, 3.115, 7.195], [2.179, 1.83, 6.464], [6.576, 2.923, 7.677], [6.504, 1.819, 2.769], [7.332, 2.169, 0.642], [5.137, 2.851, 0.58], [1.958, 7.196, 2.223], [7.606, 1.582, 7.294], [5.041, 2.393, 7.212], [4.425, 0.545, 3.774], [2.475, 3.646, 5.986], [6.715, 6.491, 7.506], [7.235, 5.808, 4.631], [6.084, 6.14, 0.032], [2.058, 6.454, 3.863], [7.154, 5.864, 2.758], [1.108, 3.466, 0.159], [6.328, 4.609, 7.977], [5.743, 5.202, 3.505], [6.707, 3.477, 2.29]]}}, "structure_relaxed_by_dft": {"cubic_cell_side_angstrom": 8.845, "positions_angstrom": {"C": [[3.265, 3.101, 8.04], [5.152, 6.65, 6.043], [4.276, 7.31, 8.62], [5.105, 3.82, 1.033], [6.337, 4.284, 1.678], [4.124, 7.326, 7.052], [0.256, 1.066, 4.79], [0.191, 3.353, 5.421], [7.662, 0.899, 4.35], [7.141, 8.727, 1.872], [2.65, 8.831, 5.765], [0.005, 5.766, 6.052], [4.109, 2.14, 7.681], [2.205, 4.686, 5.919], [8.396, 2.234, 0.819], [0.059, 6.873, 2.038], [3.381, 4.418, 3.896], [3.933, 6.539, 2.594], [0.595, 7.178, 5.707], [1.997, 7.771, 8.181], [0.072, 6.313, 8.477], [6.161, 7.831, 3.94], [2.598, 5.341, 7.223], [3.257, 5.288, 5.046], [1.999, 0.896, 1.794], [0.277, 3.024, 6.916], [4.636, 5.289, 5.646], [4.745, 8.754, 0.046], [4.33, 4.893, 0.312], [0.242, 1.267, 8.771], [5.147, 7.323, 4.667], [2.845, 7.101, 0.38], [8.676, 1.642, 7.308], [0.534, 5.179, 3.747], [8.645, 1.765, 2.267], [0.698, 0.442, 2.429], [2.485, 2.59, 0.308], [6.308, 0.027, 6.9], [8.803, 8.113, 6.666], [7.438, 8.262, 4.649], [6.189, 5.482, 2.561], [0.033, 3.604, 0.369], [1.863, 0.821, 6.662], [5.082, 6.25, 0.464], [3.583, 2.986, 4.34], [0.417, 7.711, 8.11], [2.657, 6.867, 7.04], [3.887, 7.322, 3.92], [3.434, 4.568, 7.998], [2.342, 0.418, 8.056], [1.754, 1.28, 0.296], [2.815, 3.083, 1.509], [5.582, 1.715, 5.325], [8.401, 4.017, 7.809], [5.367, 4.176, 5.519], [7.139, 8.754, 0.362], [2.79, 6.641, 4.635], [0.448, 4.219, 2.727], [6.122, 8.782, 8.323], [3.812, 0.696, 7.911], [7.53, 3.309, 5.004], [5.291, 0.495, 6.064], [5.33, 6.595, 1.958], [6.793, 4.239, 5.937], [6.878, 1.963, 4.988], [3.554, 8.779, 3.558], [7.332, 8.055, 6.213], [3.774, 4.201, 1.59], [7.36, 5.647, 5.69], [0.168, 4.609, 1.419], [0.008, 5.404, 7.505], [0.087, 5.938, 1.031], [6.933, 3.915, 7.423], [0.668, 2.763, 2.989], [4.687, 0.226, 1.547], [2.912, 7.402, 1.812], [0.424, 0.689, 6.336], [2.462, 0.482, 4.348], [2.456, 2.034, 4.069], [8.614, 8.678, 0.221], [0.767, 4.763, 5.237], [0.961, 0.08, 3.928], [0.89, 2.4, 4.47], [0.204, 6.504, 3.378], [2.127, 7.353, 5.761], [4.738, 2.9, 5.072], [5.881, 8.033, 2.384], [4.015, 8.806, 6.565], [6.621, 6.679, 6.464], [0.124, 7.627, 4.339], [8.686, 8.28, 1.719], [3.624, 5.044, 2.748], [2.112, 2.259, 2.551], [7.378, 1.184, 2.804], [3.272, 8.83, 2.097]], "H": [[4.992, 1.252, 1.754], [7.017, 4.524, 0.878], [2.562, 6.059, 0.344], [7.468, 3.767, 4.01], [1.314, 3.118, 7.198], [2.178, 1.835, 6.468], [6.552, 2.927, 7.663], [6.5, 1.824, 2.742], [7.317, 2.184, 0.646], [5.15, 2.834, 0.59], [1.957, 7.202, 2.267], [7.586, 1.575, 7.279], [5.022, 2.377, 7.184], [4.417, 0.559, 3.786], [2.459, 3.639, 6.005], [6.729, 6.501, 7.52], [7.234, 5.84, 4.633], [6.07, 6.125, 0.029], [2.06, 6.462, 3.875], [7.173, 5.864, 2.761], [1.091, 3.476, 0.14], [6.302, 4.612, 7.955], [5.775, 5.162, 3.51], [6.796, 3.485, 2.246]]}}, "run_times": ["melt and quenches on learned NEPs in LAMMPS, and an anneal on PET-MAD-S 1.6, 6 runs (113 to 119 atoms): 4,083 to 4,361 s each on 4 vCPUs (Intel Xeon).", "r²SCAN+rVV10 relaxation in VASP, 6 runs (113 to 119 atoms): 299 to 3,768 s each on 16 vCPUs (AMD EPYC).", "r²SCAN response to a field in VASP, with no result, 3 runs: 25 to 49 s each on 16 vCPUs (Intel Xeon).", "r²SCAN+rVV10 elastic constants in VASP, 6 runs (113 to 119 atoms): 377 to 1,240 s each on 16 vCPUs (AMD EPYC, Intel Xeon).", "HSE06 levels in VASP, 4 runs (113 to 119 atoms): 72 to 597 s each on 16 vCPUs (AMD EPYC, Intel Xeon).", "r²SCAN optical spectrum in VASP, 4 runs (113 to 119 atoms): 299 to 668 s each on 16 vCPUs (AMD EPYC, Intel Xeon).", "r²SCAN response to a field in VASP (113 atoms): 1,579 s on 16 vCPUs (AMD EPYC).", "r²SCAN+rVV10 force constants in VASP (113 atoms): 243 s on 16 vCPUs (Intel Xeon)."]}